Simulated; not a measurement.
{"formula": "Hf2TiS6", "space_group": "C2/m", "property": "Seebeck coefficient against doping and temperature", "of": {"carriers": "electrons"}, "method": {"name": "Boltzmann equation at a constant relaxation time, on HSE06's bands with spin–orbit coupling, as our own script fitted them to its levels and r²SCAN's", "program": "The DFT code and BoltzTraP2 26.3.1", "known_error": "In our tests on 16 doped crystals with gaps under 1 eV in r²SCAN, it missed 66 measured coefficients by 20 μV/K in the median, and nine in ten by under 70. Our checks add no k-points between the lines that a note describes, so a value can occasionally be off by several times what they show, above all where many bands cross near an edge, as in a supercell."}, "notes": ["Each mass is that of one parabolic band with as many electrons and the same conductivity or Seebeck coefficient. Those are of the electrons alone, and count the undoped crystal's own among them.", "The values without an axis are for grains of all orientations side by side. In so low a symmetry the axes are the conductivity's principal ones, which are found anew at each doping and temperature.", "While one sign of carrier conducts, the coefficient depends on how the relaxation time changes with energy, and not on its length. The second set of values has scattering in proportion to the density of states, which in doped crystals missed measurements by more, nearly always falling short, and sometimes had the wrong sign.", "The highest power factor is sought among the dopings of 10¹⁷ to 10²¹ per cm³ that give the coefficient the carriers' own sign, and leave the Fermi level within 0.5 eV of the gap.", "Doping only moves the Fermi level in the static crystal's bands, which is crude at 10²¹ per cm³. Phonon drag and polarons are left out, and whether the crystal can be so doped or so heated isn't calculated."], "caution": "Some of these results are doubtful; see the notes after them.", "structure": {"cell": {"a": 13.21, "b": 3.564, "c": 8.495, "beta": 105.65}, "sites": [["Hf", "4i", 0.3342, 0, 0.6719], ["Ti", "2a", 0, 0, 0], ["S", "4i", 0.0262, 0, 0.2949], ["S", "4i", 0.306, 0, 0.3623], ["S", "4i", 0.3689, 0, 0.9778]], "relaxed_in": "r²SCAN+rVV10", "starting_structure": "a calculated one from the Alexandria database"}, "values": {"net_doping_per_cm3": [1e+18, 1e+19, 1e+20, 1e+21], "seebeck_coefficient_microvolt_per_K": {"300 K": [-613, -416, -230, -82], "600 K": [-709, -511, -315, -131], "900 K": [-720, -553, -356, -163]}, "seebeck_coefficient_with_scattering_by_density_of_states_microvolt_per_K": {"300 K": [-529, -333, -156, -60], "600 K": [-648, -450, -259, -105], "900 K": [-653, -510, -315, -137]}, "seebeck_coefficient_by_axis_microvolt_per_K": {"best conducting": {"300 K": [-608, -411, -224, -80], "600 K": [-704, -506, -310, -126], "900 K": [-734, -547, -350, -156]}, "second": {"300 K": [-617, -422, -252, -99], "600 K": [-749, -551, -353, -157], "900 K": [-746, -591, -393, -196]}, "third": {"300 K": [-676, -476, -260, -50], "600 K": [-676, -478, -279, -88], "900 K": [-465, -508, -312, -119]}}, "conductivity_over_relaxation_time_1e18_per_ohm_m_s": {"300 K": [0.033, 0.33, 3.2, 29], "600 K": [0.029, 0.29, 2.9, 27], "900 K": [0.027, 0.27, 2.6, 25]}, "conductivity_over_relaxation_time_by_axis_1e18_per_ohm_m_s": {"best conducting": {"300 K": [0.079, 0.79, 7.7, 66], "600 K": [0.069, 0.68, 6.8, 60], "900 K": [0.061, 0.6, 6.0, 54]}, "second": {"300 K": [0.012, 0.12, 1.3, 16], "600 K": [0.014, 0.14, 1.5, 16], "900 K": [0.016, 0.15, 1.6, 16]}, "third": {"300 K": [0.0061, 0.062, 0.66, 4.9], "600 K": [0.0057, 0.057, 0.55, 3.9], "900 K": [0.005, 0.043, 0.42, 3.2]}}, "undoped_seebeck_coefficient_microvolt_per_K": {"600 K": 133, "900 K": 130}, "undoped_seebeck_coefficient_with_scattering_by_density_of_states_microvolt_per_K": {"600 K": 451, "900 K": 369}, "undoped_seebeck_coefficient_by_axis_microvolt_per_K": {"best conducting": {"600 K": -642, "900 K": -348}, "second": {"600 K": 1028, "900 K": 735}, "third": {"600 K": 327, "900 K": 262}}, "undoped_conductivity_over_relaxation_time_1e18_per_ohm_m_s": {"600 K": 6.4e-05, "900 K": 0.0072}, "undoped_conductivity_over_relaxation_time_by_axis_1e18_per_ohm_m_s": {"best conducting": {"600 K": 8.7e-05, "900 K": 0.0099}, "second": {"600 K": 6.7e-05, "900 K": 0.0067}, "third": {"600 K": 3.6e-05, "900 K": 0.0049}}, "undoped_carriers_of_each_sign_per_cm3": {"600 K": 950000000000000.0, "900 K": 1.1e+17}, "fermi_level_above_the_conduction_band_bottom_eV": {"300 K": [-0.11, -0.05, 0.02, 0.13], "600 K": [-0.29, -0.17, -0.05, 0.11], "900 K": [-0.49, -0.31, -0.13, 0.08]}, "conductivity_mass_in_electron_masses": {"300 K": [0.86, 0.86, 0.88, 0.97], "600 K": [0.96, 0.96, 0.97, 1.1], "900 K": [1.1, 1.1, 1.1, 1.1]}, "seebeck_mass_in_electron_masses": {"300 K": [2.5, 2.5, 2.7, 2.8], "600 K": [2.7, 2.7, 2.7, 2.5], "900 K": [2.5, 2.5, 2.5, 2.3]}, "highest_power_factor_over_relaxation_time_1e10_W_per_m_K2_s": {"300 K": 23, "600 K": 48, "900 K": 66}, "doping_at_that_power_factor_per_cm3": {"300 K": 5e+20, "600 K": 6e+20, "900 K": 9e+20}, "seebeck_coefficient_at_that_power_factor_microvolt_per_K": {"300 K": -127, "600 K": -166, "900 K": -176}, "gap_of_these_bands_eV": 1.28}, "ground_state": {"method": "r²SCAN+rVV10", "program": "dft", "energy_above_hull_meV_per_atom": 14, "magnetic_order": "none"}, "notes_on_the_results": {"notes": ["The bands are r²SCAN's, corrected by a fit to HSE06's own levels at 40 k-points. Near the edges the fit misses a point that is left out of it by about 6 meV, on average.", "The bands have a gap of 1.28 eV, against a gap of 0.71 eV in r²SCAN with spin–orbit coupling.", "Within 0.3 eV of their bottom, the conduction bands have minima at the zone-boundary point k = (0, 0, 0.5) (one valley), at the zone-boundary point k = (0.5, 0.5, 0) (2 valleys, 0.05 eV higher) and at a point near k = (1, 0.37, 0) (2 valleys, 0.29 eV higher). Here k is in the reciprocal axes of the conventional cell. Valleys with a barrier of under 15 meV between them count as one. Where two bands cross, the interpolation can make the crossing look like a valley.", "The sums count the calculated bands' states within 1.2 eV of the band edges, with BoltzTraP2's limit on the Fermi function's argument (fd._FD_XMAX) set to 60. For the second set, our script finds the mean squared velocity at each energy in bins of 0.005 meV, on up to eight randomly shifted k-meshes.", "BoltzTraP2 interpolated the bands from 1,424 k-points that symmetry leaves distinct, and misses further points near the edges by about 1 meV. The crystal's lattice planes lie up to 8.2 Å apart, so each k-point near a band edge was put on a line of 12 across the zone, at right angles to those planes. As a check, the sums were repeated with lines of half as many, and with a Fourier series that is smoother from one line to the next, each time with other random shifts. That changes the given tables of Seebeck coefficients and conductivities by 5% or less, with a coefficient's size taken as at least 86 μV/K and at most 500.", "The undoped crystal's own electrons and holes change the coefficient by 10 μV/K or more up to 10¹⁸ per cm³ at 900 K, and the second set's often at heavier doping and lower temperature too. Those values hang on the gap, and on giving electrons and holes the same relaxation time.", "The undoped values hang on the gap, and the coefficient above all on the assumption that electrons and holes have the same relaxation time. At 600 K they hold only for a perfect crystal, since a real one's defects can outnumber so few carriers. At 300 K so few carriers cross the gap that they aren't given.", "The remaining notes are on the crystal's structure and ground state.", "At its size, the gap in r²SCAN+rVV10 is typically 20 to 40% too narrow, by our tests, and can be under half the real one."]}, "run_times": {"this_property": ["r²SCAN single point, 2 runs (9 atoms): 7 s (60 k-points) and 16 s (225 k-points) on 4 vCPUs (AMD EPYC).", "r²SCAN single point with band energies (9 atoms, 120 k-points, bands at 206 k-points): 10 s on 16 vCPUs (AMD EPYC).", "r²SCAN single point with band energies (9 atoms, 120 k-points, bands at 52 k-points): 15 s on 4 vCPUs (AMD EPYC).", "r²SCAN+SOC single point with band energies, 8 runs (9 atoms, 120 k-points): from 9 s (bands at 9 k-points) to 38 s (bands at 64 k-points) on 16 vCPUs, summing to 2.7 min.", "Gaussian-process model of a hybrid's correction to the bands, 3 runs: 2 s each on 4 vCPUs (AMD EPYC), summing to 6 s.", "HSE06+SOC single point with band energies, 2 runs (9 atoms, 25 k-points, light settings): 54 s (bands at 18 k-points) and 89 s (bands at 13 k-points) on 16 vCPUs.", "r²SCAN+SOC single point with band energies, 6 runs (9 atoms, 120 k-points, bands at 141 k-points): 20 to 95 s each on 16 vCPUs (Intel Xeon), summing to 5.2 min.", "BoltzTraP2, band interpolation and Boltzmann transport, 3 runs (9 atoms, 10 bands): from 19 s to 28 s (both of those: 1,424 irreducible k-points) on 4 vCPUs, summing to 67 s.", "BoltzTraP2, band interpolation and search for valleys (9 atoms, 10 bands, 584 irreducible k-points): 6 s on 4 vCPUs (Intel Xeon).", "Together these used 2.9 vCPU-hours."]}}